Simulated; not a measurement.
{"formula": "Ti3Pd2Al", "space_group": "Cmmm", "property": "relaxed structure and formation energy", "method": {"name": "r²SCAN", "program": "dft", "known_error": "On alloys and other crystals with few anions or none in our tests, it missed measured formation enthalpies by 0.05 eV per atom and volumes by 1.5% on average. Its competing phases and elements may have used any of our builds. Put on one zero, their energies agreed within 0.13 meV per atom in nine of ten, but about one magnetic run in fifty ended in another state."}, "notes": ["A learned potential took the relaxation's first steps, and DFT finished it. No distortion of lower symmetry was looked for, except any that an order of spins or orbitals brings, so the crystal may be unstable against one.", "The hull is built from a list of measured and predicted phases of these elements, in the same method. Most of those were relaxed by a learned potential and then loosely by DFT, which in a few left the potential's cell as it was.", "In our tests the cohesive energies of 22 transition metals missed by 0.4 eV per atom on average, and a compound carries its elements' errors in proportion.", "The states at the Fermi level are averaged over about 0.1 eV.", "A label such as Ti1 counts that element's sites, in the structure's order.", "The formation energy is relative to ω-Ti (lower in r²SCAN than its usual form), fcc Pd (ferromagnetic in r²SCAN, unlike the real metal; the moments lower that metal by about 10 meV per Pd atom) and fcc Al.", "Our list of phases has no other structure of this formula, so none was compared.", "r²SCAN can give a metal moments that are too large, or that the real one lacks, and can choose the wrong order."], "values": {"formation_energy_eV_per_atom": -0.531, "energy_above_hull_meV_per_atom": 41, "cohesive_energy_eV_per_atom": 4.84, "band_gap_eV": 0.0, "states_at_fermi_level_per_eV_per_atom": 0.75, "unenhanced_sommerfeld_coefficient_mJ_per_K2_per_mol_of_atoms": 1.77, "density_g_per_cm3": 6.79, "volume_Å3_per_atom": 15.62, "magnetic_order": "antiferromagnetic", "kind_of_order_is_decided_in_this_method": true, "net_moment_μB_per_formula_unit": 0.0, "dimensions_of_bonding": 3, "is_polar": false, "nearest_neighbours_Å": {"Pd–Al": 2.74, "Ti–Ti": 2.74}, "neighbours": {"Ti1": "4 Ti at 2.79 Å, 4 Pd at 2.80 Å and 4 Al at 2.82 Å [cuboctahedron]", "Ti2": "4 Ti (2 at 2.74 and 2 at 2.79 Å), 6 Pd (4 at 2.82 and 2 at 2.85 Å) and 2 Al at 2.85 Å [cuboctahedron]", "Pd": "2 Al at 2.74 Å, 8 Ti (2 at 2.80, 4 at 2.82 and 2 at 2.85 Å) and 2 Pd at 2.84 Å [cuboctahedron]", "Al": "4 Pd at 2.74 Å and 8 Ti (4 at 2.82 and 4 at 2.85 Å) [cuboctahedron]"}, "shortest_distances_of_other_pairs_Å": {"Al–Al": 3.9}, "lowest_mixture_of_other_formulas": [{"formula": "Ti2Pd", "space_group": "I4/mmm", "share_of_atoms": 0.5, "formation_energy_eV_per_atom": -0.453, "structure_is_from": "the Materials Project"}, {"formula": "TiPdAl", "space_group": "P6_3/mmc", "share_of_atoms": 0.5, "formation_energy_eV_per_atom": -0.691, "structure_is_by_analogy": true}], "energy_above_that_mixture_meV_per_atom": 41}, "structure": {"cell": {"a": 3.903, "b": 11.817, "c": 4.064}, "sites": [["Ti", "2a", 0, 0, 0], ["Ti", "4i", 0, 0.3313, 0], ["Pd", "4j", 0, 0.1625, 0.5], ["Al", "2c", 0.5, 0, 0.5]], "relaxed_in": "r²SCAN", "before_relaxation": {"source": "a calculated one from the Alexandria database", "space_group": "Cmmm", "cell": {"a": 3.918, "b": 11.573, "c": 4.133}, "sites": [["Ti", "2a", 0, 0, 0], ["Ti", "4i", 0, 0.3291, 0], ["Pd", "4j", 0, 0.1617, 0.5], ["Al", "2c", 0.5, 0, 0.5]]}}, "run_times": {"relaxation_and_ground_state": ["The learned potential PET-MAD, first guess at the structure, which DFT may not use (6 atoms): 11 s on 4 vCPUs (AMD EPYC).", "r²SCAN single point, 17 runs: from 7 s (6 atoms, 324 k-points, light settings) to 43 s (6 atoms, 324 k-points, spin-polarised, light settings) on 4 vCPUs (AMD EPYC), summing to 6.3 min.", "r²SCAN single point, 6 runs (spin-polarised): from 12 s (12 atoms, 200 k-points, light settings) to 79 s (24 atoms, 120 k-points, light settings) on 16 vCPUs (AMD EPYC), summing to 3.0 min.", "r²SCAN relaxation (6 atoms, 400 k-points, spin-polarised, 7 steps): 15 s on 16 vCPUs (AMD EPYC).", "r²SCAN single point with band energies (12 atoms, 450 k-points, bands at 217 k-points, spin-polarised): 30 s on 16 vCPUs (AMD EPYC).", "Together these used 86 vCPU-minutes."]}}